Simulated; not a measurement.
{"formula": "LiAlSiO4", "space_group": "R3", "property": "large polarons", "method": {"name": "r²SCAN, by Fröhlich's model and Feynman's solution of it, from the band masses, the Born charges and the vibrations at Γ", "program": "dft", "known_error": "In our tests on six simple semiconductors and halides, the electrons' coupling lay within 20% of the value that follows from measurements in five (listed by Devreese, arXiv:cond-mat/0004497) and was half of it in CuCl (whose measured phonon we took from memory), and holes, edges of d or f bands and compounds of Pb, Bi or Po weren't tested."}, "notes": ["Masses are in electron masses, at the polar phonons' energy from each band edge, and α is the Fröhlich coupling. The model leaves out short-range forces, which can trap a carrier whatever its α.", "Here k is in the reciprocal vectors of the cell that is given.", "The remaining notes are on the crystal's structure and ground state.", "The gap in r²SCAN is typically 20 to 30% too narrow, by our tests."], "caution": "Some of these results are doubtful; see the notes after them.", "structure": {"cell": {"a": 13.473, "c": 8.986}, "sites": [["Li", "9b", 0.0168, 0.2061, 0], ["Li", "9b", 0.1438, 0.6869, 0.164], ["Al", "9b", 0.0177, 0.2147, 0.3317], ["Al", "9b", 0.1362, 0.6783, 0.4983], ["Si", "9b", 0.0111, 0.2091, 0.6662], ["Si", "9b", 0.1365, 0.6829, 0.8327], ["O", "9b", 0.0107, 0.3417, 0.3321], ["O", "9b", 0.0116, 0.6745, 0.8329], ["O", "9b", 0.0673, 0.2009, 0.5085], ["O", "9b", 0.0865, 0.2098, 0.807], ["O", "9b", 0.1036, 0.216, 0.1848], ["O", "9b", 0.1996, 0.7335, 0.6727], ["O", "9b", 0.2138, 0.7623, 0.9708], ["O", "9b", 0.2156, 0.1173, 0.683]], "relaxed_in": "r²SCAN", "starting_structure": "a measured one from the Crystallography Open Database"}, "values": {"electron_frohlich_coupling": 1.84, "electron_polaron_binding_meV": 176, "electron_polaron_mass_m_e": 0.71, "hole_frohlich_coupling": 6.0, "hole_polaron_binding_meV": null, "hole_polaron_mass_m_e": null, "mean_longitudinal_polar_phonon_meV": 93}, "ground_state": {"method": "r²SCAN", "program": "dft", "energy_above_hull_meV_per_atom": 0, "magnetic_order": "none"}, "notes_on_the_results": {"notes": ["ε∞ is 2.48 and ε₀ is 5.19, and 1/ε∞ − 1/ε₀, as a mean over directions, is 0.210. The longitudinal polar modes that screen most lie between 51 and 135 meV.", "Electrons, at Γ: the conductivity mass is 0.50, and α uses ⟨√m⟩² = 0.50. Summed over the polar modes, α is 1.84, and with a mean phonon of 93 meV the length √(ħ/2mω) is 9.0 Å. The polaron is bound by 176 meV, and its mass is 0.71.", "Holes, at a point near k = (0, 0, 0.51): the conductivity mass is 4.9, and α uses ⟨√m⟩² = 5.4. Summed over the polar modes, α is 6.00, and with a mean phonon of 93 meV the length √(ħ/2mω) is 2.8 Å. The polaron is bound by 626 meV, and its mass is 35. The polaron's binding and mass count as no value, since so strongly coupled a carrier may well trap itself and hop, which a large polaron's model doesn't describe."]}, "run_times": {"this_property": ["r²SCAN DFPT Γ-point phonons, permittivity and Born charges with their ground state (42 atoms, 3×3×3 k-mesh, further k-points of its own for the field's response): 73 s on 16 vCPUs (AMD EPYC).", "r²SCAN single point with band energies, 2 runs (42 atoms, 3×3×3 k-mesh): 42 s (bands at 133 k-points) and 54 s (bands at 77 k-points) on 16 vCPUs.", "Together these used 45 vCPU-minutes."]}}